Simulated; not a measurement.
{"formula": "Zr2GeSiSe2", "space_group": "P-4m2", "property": "orbital make-up of the electronic states", "method": {"name": "r²SCAN, with Löwdin's projections of the states", "program": "our DFT code", "known_error": "In our tests on 61 crystals, our DFT code and VASP agreed within 0.05 eV on a centre and 1 point on a share nine times in ten, but another choice of orbitals often changes a share by 10 to 60% of itself, and typically moves a centre by 0.1 eV, or by 0.3 for an early metal's d and 0.7 for a metal's p."}, "notes": ["Our DFT code projects the states on free atoms' orbitals, made orthogonal by Löwdin's method, and our own script averages over energy, so counts and shares are approximate.", "A shell's centre is the mean energy of the middle 80% of its filled states, over all its element's atoms, and its marks are the means around their 10% and 90% points. Its count includes its share of the bonds, so a formally empty shell has one too.", "Energies are from the Fermi level, and states are counted down to −17 eV. A shell may have gaps between its marks, so its centre is a mean and needn't be a level. Weight in a distant band can pull a mark far out, and the centre too.", "Densities of states are of both spins, and are converged to about 5%, except beside narrow peaks and in dips. Those at the Fermi level are averaged over about 0.1 eV, so beside a steep edge they take in its tail.", "The rest of the states lies in shells that aren't named, such as most elements' outer s, or in no orbital, as between the atoms. Most metals' empty p shells aren't projected on, so their neighbours' counts and shares take in part of that weight.", "These states are calculated without spin–orbit coupling, which would split Se 4p."], "structure": {"cell": {"a": 3.667, "c": 8.456}, "sites": [["Zr", "2g", 0, 0.5, 0.2565], ["Ge", "1a", 0, 0, 0], ["Si", "1b", 0.5, 0.5, 0], ["Se", "2g", 0, 0.5, 0.6249]], "relaxed_in": "r²SCAN", "starting_structure": "a calculated one from the Open Quantum Materials Database"}, "values": {"filled_shells": {"Zr 4d": {"electrons_per_atom": 3.0, "centre_eV": -3.39, "lower_mark_eV": null, "upper_mark_eV": -1.1}, "Ge 4s": {"electrons_per_atom": 1.3, "centre_eV": -9.26, "lower_mark_eV": -11.9, "upper_mark_eV": -4.4}, "Ge 4p": {"electrons_per_atom": 2.8, "centre_eV": -3.87, "lower_mark_eV": null, "upper_mark_eV": -1.5}, "Si 3p": {"electrons_per_atom": 2.8, "centre_eV": null, "lower_mark_eV": null, "upper_mark_eV": -1.5}, "Se 4p": {"electrons_per_atom": 4.5, "centre_eV": -4.21, "lower_mark_eV": -6.1, "upper_mark_eV": -2.1}}, "states_at_the_fermi_level_per_eV_per_atom": 0.095, "mean_states_per_eV_per_atom_in_ranges_from_the_fermi_level": {"−1.5 to 0 eV": 0.2, "−0.3 to 0 eV": 0.11, "0 to 0.3 eV": 0.17, "0 to 1.5 eV": 0.4}, "shares_at_the_fermi_level_percent": {"Zr 4d": 66, "Se 4p": 12, "Si 3p": 8, "Ge 4p": 7, "Ge 4s": 1, "the rest": 7}, "states_at_the_fermi_level_per_eV_per_atom_of_its_element": {"Zr 4d": 0.19, "Ge 4s": 0.008, "Ge 4p": 0.039, "Si 3p": 0.044, "Se 4p": 0.033}}, "ground_state": {"method": "r²SCAN", "program": "our DFT code", "energy_above_hull_meV_per_atom": 5, "magnetic_order": "none"}, "notes_on_the_results": {"notes": ["Part of Si 3p lies far down, among the s bands, which pull its lower mark down to −9.3 eV, and can pull its centre too, which comes out at −3.79 eV, so neither is given as a value.", "Part of Zr 4d lies far down, among the s bands, which pull its lower mark down to −8.6 eV, so that isn't given as a value.", "Part of Ge 4p lies far down, among the s bands, which pull its lower mark down to −8.8 eV, so that isn't given as a value.", "Within 1.5 eV of the Fermi level the density of states, per eV and atom and averaged over about 0.1 eV, is highest (0.70) at +1.45 eV. Within 1.5 eV of the Fermi level it is lowest (0.046) at −0.05 eV."]}, "run_times": {"this_property": ["Our DFT code, r²SCAN single point with density of states (6 atoms, 500 k-points, 2,592-point k-mesh for the density of states): 50 s on 4 vCPUs (AMD EPYC)."]}}